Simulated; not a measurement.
{"material": "amorphous SiO₂/largely crystalline HfO₂ with an oxide layer of 50% Sc and 50% V", "family": "dipole layers between amorphous silica and largely crystalline hafnia", "design": {"dopant": "Sc", "codopant": "V", "share": 50}, "added_cations_1e14_per_cm2": {"Sc": 3.63, "V": 3.63}, "method": "Learned potentials made this structure. NEP89 quenched the two films, and PET-MAD relaxed them, and then, with every mass set to 25 u, melted the middle of the stack at 5000 K, held it at 3200 K for 4.5 ps, cooled it to 1400 K in 9 ps and then to 100 K, and relaxed it. r²SCAN at 500 eV (PAW, Γ point, dipole correction) then relaxed it for up to 12 steps, towards 0.12 eV/Å. Atoms tagged 0 stayed where the potentials put them, and those tagged 2 moved as one body. The undoped stacks' and crystalline oxides' values were calculated beforehand in the DFT code, with the same PAW files. A threshold shift is the vacuum step of a blank, which is the same stack with a layer of HfO₂, less this stack's.", "check_against_measurements": "This method missed its check: for six elements, differences between mean shifts were 0.32 V off, where 0.25 was allowed and predicting no change gives 0.44. That supports a large change's direction, and not its size. The other quantities are unchecked. Measured with Sc alone, in other stacks: −0.05 V for a whole film of its oxide, with fixed charge taken out (Adachi et al., ECS Transactions 11(4), 157, 2007). No measured shift was compared for V.", "limits": "There is no silicon channel, gate metal or fixed charge, and the layer was put at the interface by hand. The potentials have no explicit long-range electrostatics. PET-MAD's energies favour large dipoles more than r²SCAN's do, so it probably exaggerates differences between layers. The slab's free faces can set its gap. The melt's height is fixed by an assumed volume for each oxide, which the added thickness mostly repeats.", "note": "This is one small glass. Its step scatters from glass to glass by 0.6 to 1.2 V, depending on the layer, so only the mean of many is a prediction. A state's shares are as the DFT code divides it among the atoms, and another division would give other shares.", "zero_of_the_shifts": "The blank only adds HfO₂ to HfO₂, which should shift nothing, yet its vacuum step lies 0.26 ± 0.05 V from that of the stack with no layer, for an unknown cause. So the zero of these shifts is unsure by about that much, and those from the blank were mostly more negative than the measured ones. This layer's mean shift is negative from the blank and positive from the stack with no layer, so the calculation doesn't show which way it moves a threshold.", "threshold_shift_of_all_cells_V": {"mean": -0.174, "standard_error": 0.071, "cells": 126, "mean_from_the_stack_with_no_layer": 0.092}, "r2SCAN": {"vacuum_step_hafnia_less_silica_eV": -0.424, "slab_gap_eV": 1.893, "highest_filled_state_shares": {"O": 0.93, "Si": 0.0, "Hf": 0.06, "Sc": 0.0, "V": 0.0}, "lowest_empty_state_shares": {"O": 0.28, "Si": 0.01, "Hf": 0.0, "Sc": 0.0, "V": 0.7}, "threshold_shift_V": -0.942, "largest_force_left_eV_per_angstrom": 0.116, "dopants": {"Sc": {"effective_coordination_number": 4.24, "oxygen_bond_angstrom": 2.046, "share_of_its_oxygens_on_Si": 0.13, "share_of_its_oxygens_on_Hf": 0.73}, "V": {"effective_coordination_number": 3.88, "oxygen_bond_angstrom": 1.703, "share_of_its_oxygens_on_Si": 0.27, "share_of_its_oxygens_on_Hf": 0.47}}, "Si_O_Si_bridges": 45, "oxygens_on_one_Si": 6, "O_O_bonds": 0}, "structure_from_the_learned_potentials": {"cell_angstrom": [10.5, 10.5, 29.0], "elements": "O O O O O Si Si O Si Si Si Si O O O O O O Si O O O Si O Si Si O Si Si O O O O O O Si O O O O Si O O O O Si Si Si O O O Si Si Si O O O O O O O Si O O O Si O O Si Si O O Hf O O O Hf Hf O O O O Hf O O Hf O O Hf O Hf O O O Hf O O O O O Hf Hf O O O O O O O Hf O O O O O O O Hf Hf Hf Hf O O O O O Hf O O Hf Hf O O Hf Hf O O Hf Hf O Hf Hf O O Sc O V O O O O O Sc O Sc O O O O Sc V O O O V V O O", "tags": "000111011101001011000011101100111010001100010100101011000010011110001111122112112121112111222211122221122222211211121122211122222212112112111221111111111111111111111111", "positions_angstrom": [[0.65, 7.372, 8.464], [7.923, 1.244, 8.693], [8.606, 9.774, 5.68], [9.274, 3.16, 15.132], [2.698, 9.902, 13.381], [7.589, 6.953, 9.848], [7.054, 9.508, 6.123], [6.148, 7.358, 10.492], [8.206, 2.896, 9.083], [4.952, 6.653, 11.365], [3.577, 5.791, 7.055], [3.747, 0.73, 13.476], [9.646, 9.429, 7.988], [1.666, 3.479, 5.128], [8.799, 8.007, 9.945], [0.365, 2.667, 7.226], [0.061, 5.713, 11.703], [2.824, 9.713, 10.73], [6.63, 6.561, 6.858], [2.725, 1.775, 6.75], [2.504, 6.864, 6.456], [7.392, 6.573, 8.303], [1.87, 2.628, 11.864], [0.821, 3.218, 13.001], [5.739, 3.771, 10.918], [6.426, 0.661, 8.43], [5.652, 0.586, 9.85], [9.325, 4.753, 11.177], [10.016, 9.482, 6.42], [9.395, 3.806, 5.355], [9.459, 3.516, 10.046], [8.152, 5.696, 10.66], [1.231, 1.342, 11.113], [0.58, 0.2, 6.237], [5.775, 2.435, 11.846], [1.262, 1.297, 7.239], [8.175, 3.65, 7.668], [7.003, 2.709, 5.429], [6.952, 3.463, 9.915], [4.49, 3.814, 9.88], [0.353, 3.848, 6.08], [1.536, 0.612, 8.668], [5.041, 6.431, 7.147], [3.073, 2.066, 12.781], [3.737, 4.37, 6.309], [2.96, 8.824, 12.117], [5.783, 1.675, 5.738], [3.136, 2.977, 5.744], [8.74, 4.088, 12.568], [4.432, 2.27, 5.011], [3.767, 4.141, 15.183], [7.929, 3.869, 6.082], [3.194, 4.78, 9.937], [1.519, 0.042, 10.184], [6.676, 9.743, 7.696], [6.801, 7.912, 5.953], [5.627, 1.62, 7.373], [6.175, 0.134, 5.296], [5.646, 5.176, 11.79], [0.434, 5.36, 6.696], [0.163, 8.031, 6.003], [10.14, 8.489, 9.184], [0.338, 9.448, 10.271], [2.138, 3.827, 10.766], [4.327, 7.895, 12.258], [0.928, 6.899, 6.909], [2.892, 5.455, 8.486], [7.207, 5.324, 5.971], [5.877, 0.848, 11.437], [0.972, 6.54, 12.83], [3.564, 6.148, 10.711], [1.649, 7.859, 12.163], [8.199, 3.947, 16.946], [1.481, 0.036, 21.976], [10.225, 8.141, 23.986], [6.627, 6.348, 20.355], [6.611, 7.874, 18.135], [3.228, 1.452, 22.459], [4.449, 1.042, 14.856], [8.642, 10.295, 18.595], [6.729, 0.082, 23.931], [4.764, 1.291, 17.999], [10.226, 6.701, 22.462], [2.148, 8.94, 16.084], [3.863, 4.66, 17.924], [8.449, 5.615, 19.649], [4.976, 7.815, 22.172], [3.046, 9.352, 19.114], [1.396, 10.348, 19.919], [9.336, 1.446, 12.971], [4.977, 9.289, 23.561], [8.488, 5.287, 21.977], [3.227, 0.083, 23.932], [8.474, 7.813, 22.175], [3.295, 2.764, 18.69], [3.169, 1.258, 20.247], [6.092, 9.133, 19.554], [6.723, 8.141, 23.989], [4.977, 2.567, 22.169], [6.729, 5.332, 23.931], [4.977, 4.038, 23.56], [1.417, 5.588, 19.668], [0.142, 8.922, 20.194], [10.23, 5.332, 23.936], [3.227, 5.334, 23.934], [3.228, 8.143, 23.987], [8.488, 0.035, 21.977], [1.48, 5.286, 21.977], [10.229, 0.081, 23.934], [10.146, 6.447, 16.328], [7.98, 3.7, 19.113], [8.478, 2.564, 22.174], [0.977, 0.416, 18.063], [2.161, 2.404, 16.873], [7.636, 1.704, 17.218], [1.477, 7.814, 22.176], [6.885, 9.063, 16.658], [2.875, 8.024, 17.602], [3.226, 6.703, 22.461], [6.725, 6.702, 22.462], [1.478, 9.288, 23.562], [4.716, 7.109, 17.898], [6.695, 5.621, 17.825], [4.767, 3.497, 19.844], [4.982, 0.04, 21.976], [10.229, 2.891, 23.984], [8.478, 9.287, 23.561], [6.726, 2.893, 23.985], [1.48, 2.564, 22.172], [1.48, 4.037, 23.561], [8.515, 1.726, 19.217], [3.23, 2.892, 23.986], [8.41, 7.56, 18.945], [4.927, 5.395, 19.754], [6.726, 1.454, 22.461], [10.199, 6.217, 20.428], [10.205, 1.288, 20.331], [8.481, 4.037, 23.561], [5.049, 0.276, 19.752], [6.757, 1.272, 20.279], [5.036, 5.277, 16.555], [10.229, 1.451, 22.46], [4.978, 5.288, 21.975], [3.212, 6.342, 20.275], [8.764, 9.136, 20.184], [7.396, 0.563, 14.792], [8.208, 0.148, 13.381], [1.412, 6.772, 17.996], [4.78, 0.142, 12.35], [6.232, 3.645, 16.172], [9.619, 5.29, 17.969], [8.538, 5.564, 15.728], [5.816, 1.627, 16.23], [10.499, 0.606, 15.631], [8.505, 10.157, 16.596], [3.535, 6.579, 15.718], [1.702, 3.719, 19.388], [0.308, 7.079, 14.22], [1.172, 5.066, 15.811], [0.607, 9.167, 14.948], [0.667, 1.609, 16.935], [2.234, 5.57, 13.255], [7.268, 0.12, 11.883], [9.187, 9.377, 13.672], [9.677, 3.009, 13.552], [2.607, 5.313, 14.965], [9.806, 8.458, 16.307], [9.927, 2.568, 17.663]]}, "structure_after_r2SCAN": {"cell_angstrom": [10.5, 10.5, 29.0], "elements": "O O O O O Si Si O Si Si Si Si O O O O O O Si O O O Si O Si Si O Si Si O O O O O O Si O O O O Si O O O O Si Si Si O O O Si Si Si O O O O O O O Si O O O Si O O Si Si O O Hf O O O Hf Hf O O O O Hf O O Hf O O Hf O Hf O O O Hf O O O O O Hf Hf O O O O O O O Hf O O O O O O O Hf Hf Hf Hf O O O O O Hf O O Hf Hf O O Hf Hf O O Hf Hf O Hf Hf O O Sc O V O O O O O Sc O Sc O O O O Sc V O O O V V O O", "tags": "000111011101001011000011101100111010001100010100101011000010011110001111122112112121112111222211122221122222211211121122211122222212112112111221111111111111111111111111", "positions_angstrom": [[0.65, 7.372, 8.464], [7.923, 1.244, 8.693], [8.606, 9.774, 5.68], [9.361, 2.693, 14.956], [2.678, 9.785, 13.238], [7.619, 6.891, 9.857], [7.054, 9.508, 6.123], [6.189, 7.265, 10.531], [8.215, 2.866, 9.063], [4.986, 6.554, 11.378], [3.577, 5.791, 7.055], [3.752, 0.571, 13.352], [9.646, 9.429, 7.988], [1.666, 3.479, 5.128], [8.802, 7.971, 9.946], [0.365, 2.667, 7.226], [0.155, 5.54, 11.515], [2.832, 9.556, 10.621], [6.63, 6.561, 6.858], [2.725, 1.775, 6.75], [2.504, 6.864, 6.456], [7.392, 6.573, 8.303], [1.938, 2.52, 11.791], [0.879, 3.064, 12.929], [5.769, 3.685, 10.928], [6.426, 0.661, 8.43], [5.599, 0.576, 9.801], [9.363, 4.633, 11.098], [10.016, 9.482, 6.42], [9.395, 3.806, 5.355], [9.504, 3.42, 9.965], [8.211, 5.621, 10.621], [1.28, 1.232, 11.089], [0.58, 0.2, 6.237], [5.854, 2.327, 11.825], [1.262, 1.297, 7.239], [8.175, 3.65, 7.668], [7.003, 2.709, 5.429], [6.99, 3.439, 9.923], [4.543, 3.757, 9.859], [0.353, 3.848, 6.08], [1.536, 0.612, 8.668], [5.041, 6.431, 7.147], [3.164, 1.948, 12.662], [3.737, 4.37, 6.309], [2.962, 8.685, 12.024], [5.783, 1.675, 5.738], [3.136, 2.977, 5.744], [8.804, 3.924, 12.475], [4.432, 2.27, 5.011], [3.843, 3.714, 14.819], [7.929, 3.869, 6.082], [3.234, 4.707, 9.9], [1.544, -0.043, 10.147], [6.676, 9.743, 7.696], [6.801, 7.912, 5.953], [5.627, 1.62, 7.373], [6.175, 0.134, 5.296], [5.659, 5.078, 11.821], [0.434, 5.36, 6.696], [0.163, 8.031, 6.003], [10.127, 8.47, 9.18], [0.33, 9.411, 10.269], [2.186, 3.713, 10.686], [4.333, 7.786, 12.251], [0.928, 6.899, 6.909], [2.892, 5.455, 8.486], [7.207, 5.324, 5.971], [5.915, 0.747, 11.381], [1.063, 6.293, 12.666], [3.625, 6.069, 10.669], [1.662, 7.706, 12.114], [8.254, 3.443, 16.715], [1.467, -0.633, 21.679], [10.212, 7.472, 23.689], [6.618, 5.725, 20.057], [6.648, 7.28, 17.841], [3.214, 0.784, 22.162], [4.43, 0.766, 14.748], [8.654, 9.713, 18.313], [6.716, -0.586, 23.634], [4.783, 0.695, 17.743], [10.212, 6.032, 22.165], [2.219, 8.425, 15.838], [3.958, 4.007, 17.588], [8.453, 5.018, 19.4], [4.963, 7.147, 21.875], [3.125, 8.763, 18.842], [1.416, 9.746, 19.621], [9.412, 1.213, 12.7], [4.964, 8.62, 23.264], [8.475, 4.619, 21.679], [3.214, -0.585, 23.635], [8.461, 7.145, 21.877], [3.308, 2.147, 18.392], [3.163, 0.647, 19.961], [6.12, 8.521, 19.256], [6.71, 7.473, 23.692], [4.963, 1.898, 21.872], [6.715, 4.663, 23.634], [4.964, 3.37, 23.262], [1.393, 4.976, 19.365], [0.19, 8.29, 19.807], [10.217, 4.664, 23.639], [3.214, 4.665, 23.637], [3.215, 7.475, 23.69], [8.475, -0.633, 21.679], [1.466, 4.617, 21.68], [10.216, -0.587, 23.637], [10.212, 5.973, 16.149], [8.0, 3.122, 18.853], [8.464, 1.896, 21.877], [1.126, -0.068, 17.777], [2.16, 1.949, 16.522], [7.696, 1.153, 16.987], [1.463, 7.145, 21.878], [6.891, 8.498, 16.371], [2.944, 7.446, 17.324], [3.212, 6.035, 22.164], [6.711, 6.034, 22.165], [1.464, 8.62, 23.264], [4.764, 6.47, 17.675], [6.789, 5.046, 17.512], [4.742, 2.878, 19.564], [4.969, -0.629, 21.679], [10.216, 2.223, 23.686], [8.464, 8.619, 23.264], [6.712, 2.224, 23.688], [1.467, 1.896, 21.875], [1.466, 3.369, 23.264], [8.498, 1.136, 18.969], [3.216, 2.223, 23.688], [8.435, 6.954, 18.652], [4.912, 4.776, 19.466], [6.713, 0.786, 22.163], [10.201, 5.622, 20.15], [10.202, 0.621, 20.038], [8.467, 3.369, 23.264], [5.025, -0.375, 19.473], [6.745, 0.637, 19.988], [5.111, 4.716, 16.264], [10.215, 0.782, 22.162], [4.965, 4.62, 21.678], [3.194, 5.706, 19.969], [8.813, 8.534, 19.888], [7.491, 0.112, 14.538], [8.338, -0.158, 13.121], [1.458, 6.228, 17.715], [4.813, 0.004, 12.249], [6.314, 3.101, 15.885], [9.706, 4.716, 17.749], [8.633, 5.076, 15.513], [5.895, 1.114, 16.047], [10.498, 0.114, 15.379], [8.521, 9.601, 16.334], [3.597, 6.103, 15.507], [1.726, 3.12, 19.08], [0.349, 6.675, 14.058], [1.229, 4.604, 15.516], [0.662, 8.727, 14.745], [0.7, 1.114, 16.668], [2.356, 5.34, 13.004], [7.301, -0.047, 11.689], [9.299, 9.041, 13.29], [9.722, 2.743, 13.371], [2.668, 4.889, 14.693], [9.842, 7.987, 16.074], [9.97, 2.011, 17.458]]}, "run_times": ["melt and quench of 2 cells with the learned potential PET-MAD, 64 runs (168 atoms): 1,994 to 5,073 s each on 4 vCPUs (AMD EPYC, Intel Xeon).", "r²SCAN relaxation, 128 runs (168 atoms): 128 to 999 s each on 16 vCPUs (AMD EPYC, Intel Xeon).", "HSE06 single point, 4 runs (168 atoms): 721 to 1,553 s each on 16 vCPUs (AMD EPYC, Intel Xeon)."]}